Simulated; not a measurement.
{"formula": "UOF4", "space_group": "R3m", "property": "surface energy and band edges", "of": {"face": "(1 1 -2 0)", "terminations": ["2 F, with F at 0.68 Å beneath it as cut", "F, with UOF2 at 1.32 Å beneath it as cut"]}, "method": {"name": "r²SCAN on a slab, with HSE06 for the band edges that are marked so", "program": "dft", "known_error": "In our tests on ten faces, ionisation energies were on average 0.4 eV off in HSE06 and 0.8 in r²SCAN, and up to 1.1 and 1.7 too low (MgO), and seven faces' affinities 0.3 and 0.4 eV off on average, and up to 0.9 and 1.2; the surface energy is untested."}, "notes": ["The band edges are the crystal's own, and leave out the face's states in the gap, which either side may hold.", "The cut parts a slightly buckled plane of atoms, and a face that ends in the whole plane can have very different values.", "The cut breaks 4.6 U–F (2.29 Å) bonds per nm², for the two new faces together.", "The slab's two sides differ, so its energy and stress are their means, and any pair of numbers is in the order of the terminations.", "The slab is bare and stoichiometric. A learned potential (PET-OMat) chose its cut and starting positions, from which r²SCAN relaxed it, with its middle held. A reconstruction may have been missed.", "The remaining notes are on the crystal's structure and ground state.", "Where empty 5f levels set the gap, that in r²SCAN can be far narrower than a hybrid functional's, and we haven't tested it against measurement.", "With spin–orbit coupling a gap in r²SCAN is usually too narrow, so it needn't be nearer the real one than the gap without."], "structure": {"cell": {"a": 13.348, "c": 5.68}, "sites": [["U", "9b", 0.1379, 0.8621, 0], ["O", "9b", 0.196, 0.804, 0.2012], ["F", "9b", 0.0748, 0.9252, 0.7718], ["F", "9b", 0.0774, 0.9226, 0.261], ["F", "18c", 0.0912, 0.3801, 0.7485]], "relaxed_in": "r²SCAN", "starting_structure": "a measured one from the Crystallography Open Database", "slab": {"atoms": 54, "thickness_A": 20.0, "surface_cell": {"a": 5.68, "b": 7.94, "gamma": 76.2}}}, "values": {"mean_surface_energy_J_per_m2": 0.17, "ionisation_energy_eV": [9.73, 10.39], "electron_affinity_eV": [6.87, 7.52], "ionisation_energy_hse06_eV": [10.89, 11.62], "electron_affinity_hse06_eV": [6.11, 6.84], "filled_surface_states_above_valence_top_eV": 0.7, "mean_tensile_surface_stress_averaged_over_directions_N_per_m": 0.0, "outer_atoms_move_out_from_slab_middle_A": [{"F": 0.02}, {"F": 0.47}]}, "ground_state": {"method": "r²SCAN", "program": "dft", "energy_above_hull_meV_per_atom": 27, "magnetic_order": "none"}, "notes_on_the_results": {"notes": ["The band edges in HSE06 rest on its gap for the crystal, of 4.78 eV. Spin–orbit coupling, which is left out, may narrow this gap, as it does those of UO₃'s forms by 0.4 to 1.0 eV (Wei et al., 2025). Without it, HSE06's gaps for four of those are 0.3 to 1.3 eV wider than the measured ones.", "The values leave out spin–orbit coupling, which takes the crystal's gap from 2.87 to 2.42 eV, and can move both band edges."]}, "run_times": {"this_property": ["The learned potential PET-OMat, first guess at the structure, which DFT may not use (18 atoms): 13 s on 4 vCPUs (AMD EPYC).", "The learned potential PET-OMat, screening and relaxations of candidate slabs, 4 runs (at most 128 atoms): from 3.8 min (1 face) to 10 min (12 faces) on 16 vCPUs (AMD EPYC), summing to 24 min.", "r²SCAN single point, 13 runs: from 16 s (36 atoms, 6 k-points, cell with vacuum) to 4.3 min (90 atoms, 49 k-points, cell with vacuum) on 16 vCPUs, summing to 14 min.", "r²SCAN single point, 5 runs: from 15 s (18 atoms, 54 k-points) to 44 s (54 atoms, 3 k-points, cell with vacuum) on 4 vCPUs (AMD EPYC), summing to 2.3 min.", "r²SCAN relaxation in a fixed cell, 6 runs (cell with vacuum): from 40 s (36 atoms, 9 k-points, 7 steps) to 3.5 min (126 atoms, 3 k-points, 10 steps) on 16 vCPUs (AMD EPYC), summing to 12 min.", "r²SCAN single point with band energies, 3 runs (cell with vacuum): from 71 s (54 atoms, 12 k-points, bands at 29 k-points) to 3.4 min (126 atoms, 4 k-points, bands at 14 k-points) on 16 vCPUs (AMD EPYC), summing to 6.5 min.", "r²SCAN single point with band energies, 2 runs (18 atoms, bands at 1 k-point): 12 s (28 k-points) and 15 s (36 k-points) on 4 vCPUs (AMD EPYC).", "HSE06 single point with band energies (18 atoms, 36 k-points, bands at 2 k-points): 85 s on 16 vCPUs (AMD EPYC).", "HSE06 single point, 2 runs (cell with vacuum): 11 min (36 atoms, 6 k-points) and 19 min (54 atoms, 3 k-points) on 16 vCPUs (AMD EPYC).", "Together these used 23 vCPU-hours.", "These runs were for 4 cuts of its faces together."]}}